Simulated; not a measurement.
{"formula": "Mg2ZnO3", "space_group": "Cc", "property": "Bader charges", "method": {"name": "r²SCAN, with Bader's analysis of the density", "program": "our DFT code", "known_error": "In our tests on over 100 crystals, our DFT code's and VASP's mean charges of an element differed by 0.01 e in the median, and by about 0.3 e at most, in perchlorates, where our DFT code's match a calculation with all the electrons."}, "notes": ["Sites are numbered by element in the order of the structure's list, and are given only where an element's atoms differ by 0.05 e or more.", "A Bader charge is not an oxidation state: in a salt it's usually smaller, and in an alloy it also counts how the atoms share the space.", "Our own script averages the atoms' charges, and gives any maximum of the density on a bond between two like atoms of a non-metal or metalloid to those atoms.", "The remaining notes are on the crystal's structure and ground state.", "The gap in r²SCAN is typically 20 to 30% too narrow, by our tests."], "caution": "The crystal's structure or ground state is in some doubt; see the notes after the results.", "values": {"mean_charges_e": {"Mg": 1.73, "Zn": 1.24, "O": -1.57}, "charges_of_unlike_sites_e": {"O1": -1.49, "O2": -1.6, "O3": -1.6}, "mean_basin_volumes_Å3": {"Mg": 5.0, "Zn": 11.0, "O": 16.6}}, "structure": {"cell": {"a": 5.581, "b": 9.655, "c": 5.591, "beta": 109.63}, "sites": [["Mg", "4a", 0, 0.0829, 0], ["Mg", "4a", 0.0025, 0.251, 0.5004], ["Zn", "4a", 0.0031, 0.416, 0.0025], ["O", "4a", 0.3751, 0.0837, 0.1251], ["O", "4a", 0.3763, 0.2515, 0.6271], ["O", "4a", 0.3798, 0.4159, 0.1264]], "relaxed_in": "r²SCAN", "starting_structure": "a calculated one from the Alexandria database"}, "ground_state": {"method": "r²SCAN", "program": "our DFT code", "energy_above_hull_meV_per_atom": 94, "magnetic_order": "none"}, "notes_on_the_results": {"notes": ["The remaining notes are on the crystal's structure and ground state.", "Another structure of this formula, one from the Materials Project in space group P-3m1, lies 60 meV per atom below the crystal."]}, "run_times": {"this_property": ["Our DFT code, r²SCAN single point with Bader charges (12 atoms, 256 k-points): 27 s on 4 vCPUs (AMD EPYC)."]}}